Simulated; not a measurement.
{"formula": "LaCe2AcN4", "space_group": "P2/m", "property": "magnetic ground state among collinear orders", "method": {"name": "r²SCAN", "program": "dft", "known_error": "On compounds of Ce, Yb and the actinides in our tests, it told rightly whether a magnet has a net moment or is an antiferromagnet in 29 of 41, and gave moments to 30 of 43 that have no magnetic order."}, "notes": ["The moments are spins alone, and a site's is that within a sphere whose radius is about 0.4 of its atom's shortest bond.", "A label such as Ce1 counts that element's sites, in the structure's order.", "The values with spin–orbit coupling rest on a further run, with no atom moved and the spins started along c. All the others leave it out.", "r²SCAN leaves the 4f electron of trivalent Ce at the Fermi level, which can make an insulator a metal. A partly filled 4f shell has several states in r²SCAN, and a calculation can end in one that is up to 0.1 eV per atom above the lowest.", "r²SCAN can give a metal moments that are too large, or that the real one lacks, and can choose the wrong order.", "The moment on Ce is the spin alone, without the orbital moment, which opposes the spin and is usually larger."], "caution": "Some of these results are doubtful; see the notes after them.", "structure": {"cell": {"a": 6.391, "b": 3.687, "c": 6.434, "beta": 109.33}, "sites": [["La", "1a", 0, 0, 0], ["Ce", "1f", 0, 0.5, 0.5], ["Ce", "1g", 0.5, 0, 0.5], ["Ac", "1e", 0.5, 0.5, 0], ["N", "2m", 0.2353, 0, 0.7238], ["N", "2n", 0.251, 0.5, 0.2707]], "relaxed_in": "r²SCAN", "starting_structure": "a calculated one from the Alexandria database"}, "values": {"magnetic_order": "antiferromagnetic", "kind_of_order_is_decided_in_this_method": false, "net_moment_μB_per_formula_unit": 0.0, "site_moments_μB": {"Ce1": [0.35, -0.35], "Ce2": [0.58, -0.58], "N2": [0.03, -0.03]}, "with_spin_orbit": {"sizes_of_spin_moments_μB": {"Ce": {"from": 0.31, "to": 0.54}}}, "without_it_on_the_same_k_points": {"sizes_of_spin_moments_μB": {"Ce": {"from": 0.33, "to": 0.56}}}, "list_of_orders": [{"order": "the ground state's order (spins opposed in none of the Ce1–Ce1 pairs at 3.69 Å, none of the Ce2–Ce2 pairs at 3.69 Å, none of the Ce1–Ce2 pairs at 3.69 Å, none of the Ce1–Ce1 pairs at 6.39 Å and all at 6.43 Å)", "energy_meV_per_magnetic_atom": -1.7}, {"order": "parallel spins", "energy_meV_per_magnetic_atom": 0}, {"order": "spins opposed in none of the Ce1–Ce1 pairs at 3.69 Å, none of the Ce2–Ce2 pairs at 3.69 Å, half of the Ce1–Ce2 pairs at 3.69 Å, all of the Ce1–Ce1 pairs at 6.39 Å and none at 6.43 Å", "energy_meV_per_magnetic_atom": 6.7}, {"order": "spins opposed in all of the Ce1–Ce1 pairs at 3.69 Å, none of the Ce2–Ce2 pairs at 3.69 Å, half of the Ce1–Ce2 pairs at 3.69 Å, all of the Ce1–Ce1 pairs at 6.39 Å and none at 6.43 Å", "energy_meV_per_magnetic_atom": 8.5}]}, "ground_state": {"method": "r²SCAN", "program": "dft", "energy_above_hull_meV_per_atom": 18}, "notes_on_the_results": {"notes": ["By their coarse meshes of k-points, the list's energies can be several meV off.", "The magnetic order is undecided, since the lowest states are too close to rank with confidence. One of them has a net moment of 1.1 μB per formula unit, and the values are for another. Spins are parallel out to 6.39 Å, and opposed in all of the Ce1–Ce1 pairs at 6.43 Å and in all of the Ce1–Ce2 pairs at 6.43 Å. The spins form alternating (001) layers, 6.1 Å apart.", "This is the lowest state found from 13 collinear starts. The list's distances and energies, per Ce, are from rougher runs with fewer k-points, on the structure relaxed from parallel spins. With the full k-points, and relaxed only where that promised a gain, this state lies 1.8 meV per Ce below parallel spins. Relaxing this order promised next to no gain, so its structure is the one to which the parallel start relaxed. The list leaves out further states, from +7.1 up."]}}